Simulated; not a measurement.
{"step": "CO* → C* + O*", "covered_by": "CO*, 12 in the cell, or 9.7 a nm²", "face": "tetragonal MoSi₂(112)", "about": "Part of a network of reactions for the thermal atomic layer deposition of MoSi2 on itself. The slab was cut from the crystal at rev-vdW-DF2's lattice (a = 3.215, c = 7.867 Å), and is 8.3 Å thick, with its lowest 57% of atoms held and Si outermost. In rev-vdW-DF2 it had the lowest surface energy of 19 endings of 9 low-index faces that aren't polar, each in its smallest cell, at chemical potentials midway between those of the film's equilibria with its two neighbouring solids. In rev-vdW-DF2's tests of this slab with Cl, CO and an adatom, a finer k-mesh than the energies' moved an energy of adsorption by up to 0.02 eV (1.8%), a wider cell (where the site was the same) by 0.03 eV (2.3%), and more held layers by 0.09 eV (7.4%), where the percentages are of those energies' mean size. Its outer atoms shift off their symmetric places, in patterns that lie within 0.02 eV a cell of one another. The film is taken to be this form of the crystal, though it may grow in another, or be amorphous.", "method": "Plane-wave PAW DFT in our DFT code. rev-vdW-DF2 made the structures and vibrations, from starts that learned potentials proposed, and r²SCAN+rVV10, optB88-vdW and RPBE are single points on those structures. optB88-vdW is close kin to rev-vdW-DF2, so their agreement shows little. RPBE has no dispersion, so it binds large fragments too weakly, to the slab and to each other. A star marks what is adsorbed. Energies are electronic, with no zero-point energy unless they say so. PET-MAD ran with D3 dispersion. The slab is Mo24Si60, with its lowest 48 atoms held, in a cell of 1.24 nm² by 25 Å, with a dipole correction. Its k-mesh is 2×2 shifted for structures and 3×3 for energies, which are extrapolated from a Gaussian smearing of 0.2 eV. Each energy had a search for lower electronic states. rev-vdW-DF2's also tested for a magnet, and the other methods have spin only where it found one. In a bond or a structure the slab's atoms are marked (s) and the layer's (l), and z is from the slab's highest atom under the layer alone. Atoms count as bonded within 1.22 times the sum of their covalent radii plus 0.1 Å, and hollows of different stacking aren't told apart. Wavenumbers are with the slab held still, so by the reduced mass the stretch of a bond to one of its atoms is too low, by up to about half where that atom is much the lighter. The layer is held still too, so the stretch of a heavy atom's bond to one of its light atoms can be several times too low. The layer's copies are spectators, and whatever the equation names is added to them. Every structure has that same count, which stay whole on the slab but are arranged anew, and its energy is taken against the layer alone, as its own search arranged it, which needn't be the lowest way. What is added can squeeze the spectators into the rest of a small cell, which can cost more than on a wide face at this coverage. Only a metal atom that is added, bare or in a complex, may bond to spectators, and not if one of its ligands is their like. Any other bond to one counts as another species, and so as another step. Whether such a layer would form, or last at a process's temperature, isn't tested here. Each reactant and product is at its lowest found, in a cell of its own with the whole layer.", "the_layer_alone_in_rev-vdW-DF2": {"copies_by_their_bonds": {"C to 2 Si": 5, "C to 1 Mo": 3, "C to 1 Mo and 1 Si": 2, "C to 2 Si; O to 1 Si": 1, "C to 1 Si": 1}, "it_rebuilds_the_face": "It moves atoms of the slab by up to about 1.7 Å."}, "search": "The learned potential PET-MAD began 18 scans and 40 guesses with the bonds half made, tried tops in 80 further arrangements of the spectators, and refined the lowest.", "known_errors": ["Against 15 barriers of small molecules on Ru, Rh, Ir and NiAl, derived from measurements (three are those of functionals that match molecular beams, one of them RPBE), the mean absolute error was 0.41 eV (46% of the mean size) in rev-vdW-DF2, 0.50 (55%) in r²SCAN+rVV10, 0.35 (39%) in optB88-vdW and 0.16 (18%) in RPBE. On average rev-vdW-DF2 put the 7 from the gas 0.56 eV (77%) too low, the 5 splittings on the surface 0.29 eV (31%) too low and the 3 recombinations 0.28 eV (22%) too high. In rev-vdW-DF2, 29 differences between them of over 0.2 eV (0.87 on average) were 58% off, and 86% had the right sign. So rev-vdW-DF2 missed our pass mark (0.2 eV and 25%, with differences under 50% off and 85% right in sign). RPBE met it. Trends between faces are barely tested. No measured case had a halogen, a precursor or a large ligand, or was on Mo or a silicide.", "That check is of clean faces. Among spectators only two values were checked, water's binding among O on Ru and CO's barrier to burning among O on Rh (with 0.44 of a layer, against the measured 0.5), and the mean absolute error was 0.18 eV (20% of the mean size) in rev-vdW-DF2, 0.33 (37%) in r²SCAN+rVV10, 0.18 (21%) in optB88-vdW and 0.27 (30%) in RPBE. These are too few for a pass.", "A lower arrangement may exist. A fragment that is no step's reactant has seldom had such a start.", "Of 161 random states and tops on covered faces, a search twice as long from another seed found one lower by over 0.1 eV for 29 (18%), by 1.12 eV at most, and only a higher one for 25. It found one for 1 of the 2 that had none.", "In 14 random cases with no spin in the narrower cells, VASP's r²SCAN+rVV10 gave the saddles' heights over their two ends within 0.008 eV of this program's on average (1.0% of their mean size), and 0.04 eV at worst."], "outcome": "Its barrier is unknown, which doesn't show that the step is slow. At the top that was found, a spectator had reacted or been pushed off, or an atom of the slab had left its site. That may mean that the layer leaves it no room or reacts with it, or only that the search failed.", "reaction_energy_eV": {"clean": {"rev-vdW-DF2": -0.61, "r²SCAN+rVV10": -0.75, "optB88-vdW": -0.7, "RPBE": -0.28}}, "doubts": ["Some of these results are doubtful; see the notes after them."], "notes_on_the_results": {"doubts": ["CO*, with the layer, moves an atom of the slab by about 1.74 Å, so it doesn't simply lie on the face as that was cut.", "C*, with the layer, moves an atom of the slab by about 1.69 Å, so it doesn't simply lie on the face as that was cut.", "In rev-vdW-DF2 2 of 5 starts of C* didn't stay as they were. The lowest of those bonded to a spectator, or changed or pushed off one, 0.31 eV below the given state, which may be short-lived.", "C* on the clean face moves distant atoms of the slab by up to 0.43 Å, so its energy may include a change of the face itself.", "O*, with the layer, moves an atom of the slab by about 1.71 Å, so it doesn't simply lie on the face as that was cut.", "In rev-vdW-DF2 1 of 4 starts of O* didn't stay as they were. The lowest of those bonded to a spectator, or changed or pushed off one, 0.41 eV below the given state, which may be short-lived."]}, "run_times": ["a search for a fragment's layers with the learned potential PET-MAD (128 atoms): 5,764 s on 16 vCPUs (AMD EPYC).", "anneals by molecular dynamics, and relaxations with a learned potential, and not DFT (108 atoms): 107 s on one shared H100.", "relaxations with a learned potential, and not DFT (108 atoms): 2 s on one shared H100.", "rev-vdW-DF2 relaxation of a slab in our DFT code, 4 runs (108 atoms): 135 to 242 s each on 16 vCPUs (AMD EPYC).", "rev-vdW-DF2 single point on a slab in our DFT code, with a search for lower electronic states, 3 runs (108 to 110 atoms): 59 to 501 s each on 16 vCPUs (AMD EPYC, Intel Xeon).", "a search for a fragment's poses with the learned potential PET-MAD (86 atoms): 204 s on 16 vCPUs (AMD EPYC).", "a search for a step's saddles with the learned potential PET-MAD, 2 runs (86 to 110 atoms): 1,482 to 2,674 s each on 16 vCPUs (AMD EPYC, Intel Xeon).", "a search for a fragment's poses among spectators with the learned potential PET-MAD (110 atoms): 1,002 s on 16 vCPUs (Intel Xeon).", "rev-vdW-DF2 search for a saddle and its ends in our DFT code, with the learned potential PET-MAD choosing the steps (110 atoms): 1,990 s on 16 vCPUs (Intel Xeon).", "r²SCAN+rVV10 single point on a slab in our DFT code, with a search for lower electronic states, 2 runs (108 to 110 atoms): 130 to 187 s each on 16 vCPUs (AMD EPYC).", "optB88-vdW single point on a slab in our DFT code, with a search for lower electronic states, 2 runs (108 to 110 atoms): 57 to 108 s each on 16 vCPUs (AMD EPYC, Intel Xeon).", "RPBE single point on a slab in our DFT code, with a search for lower electronic states, 2 runs (108 to 110 atoms): 37 to 50 s each on 16 vCPUs (AMD EPYC).", "rev-vdW-DF2 force constants of an adsorbate by finite differences in our DFT code (110 atoms): 227 s on 16 vCPUs (Intel Xeon)."]}